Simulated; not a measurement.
{"formula": "CaAuScTe3", "space_group": "P2_1/m", "property": "Bader charges", "method": {"name": "r²SCAN+rVV10, with Bader's analysis of the density", "program": "our DFT code", "known_error": "In our tests on over 100 crystals, our DFT code's and VASP's mean charges of an element differed by 0.01 e in the median, and by about 0.3 e at most, in perchlorates, where our DFT code's match a calculation with all the electrons."}, "notes": ["Sites are numbered by element in the order of the structure's list, and are given only where an element's atoms differ by 0.05 e or more.", "A Bader charge is not an oxidation state: in a salt it's usually smaller, and in an alloy it also counts how the atoms share the space.", "Our own script averages the atoms' charges, and gives any maximum of the density on a bond between two like atoms of a non-metal or metalloid to those atoms.", "The values leave out spin–orbit coupling.", "The remaining notes are on the crystal's structure and ground state.", "The ground state's two gaps alone don't show whether spin–orbit coupling has inverted the bands.", "Without spin–orbit coupling, a narrow gap in r²SCAN+rVV10 of a compound of Sb, Te, Hg or Tl can be too wide as well as too narrow."], "values": {"mean_charges_e": {"Ca": 1.47, "Au": -0.39, "Sc": 1.69, "Te": -0.93}, "charges_of_unlike_sites_e": {"Te1": -0.93, "Te2": -1.23, "Te3": -0.62}, "mean_basin_volumes_Å3": {"Ca": 14.7, "Au": 23.4, "Sc": 11.7, "Te": 37.9}}, "structure": {"cell": {"a": 8.106, "b": 4.165, "c": 9.969, "beta": 103.43}, "sites": [["Ca", "2e", 0.2106, 0.25, 0.2807], ["Au", "2e", 0.0911, 0.25, 0.588], ["Sc", "2e", 0.6794, 0.25, 0.1732], ["Te", "2e", 0.0784, 0.25, 0.8592], ["Te", "2e", 0.5818, 0.25, 0.8624], ["Te", "2e", 0.7008, 0.25, 0.4691]], "relaxed_in": "r²SCAN+rVV10", "starting_structure": "a calculated one from the Open Quantum Materials Database"}, "ground_state": {"method": "r²SCAN+rVV10", "program": "our DFT code", "energy_above_hull_meV_per_atom": 40, "magnetic_order": "none"}, "run_times": {"this_property": ["Our DFT code, r²SCAN+rVV10 single point with Bader charges (12 atoms, 120 k-points): 12 s on 16 vCPUs (AMD EPYC)."]}}